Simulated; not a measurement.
{"formula": "BaSiP2", "space_group": "C2/c", "property": "lattice thermal conductivity", "of": {"temperature_K": 300}, "method": {"name": "the phonons' Boltzmann equation with three-phonon, four-phonon and isotope scattering, and wave-like tunnelling between branches, on forces from r²SCAN+rVV10", "program": "The DFT code, phono3py 4.13 and FourPhonon 1.3, with our own scripts for the force constants", "known_error": "In our test of r²SCAN near 300 K on 44 crystals that are bonded in three dimensions, it lay typically 13% above single crystals' measured values and 50% above polycrystals', and one in ten was off by a factor of 2."}, "notes": ["The crystal is taken as perfectly ordered, and any mixing of its elements on one kind of site, as in a solid solution, would usually lower the conductivity, and greatly if their masses differ widely.", "The conductivity is a mean over directions, for the perfect lattice as it is at 0 K, whether or not that survives to this temperature.", "The force constants were fitted to the forces in 70 randomly displaced supercells, with Born charges found by perturbation theory with r²SCAN.", "The strongest bonds set the cubic forces' share, which says little of a loosely held atom.", "The carriers' medians are weighted by the heat that each mode carries, and that of the free path needn't be the product of the other two. These medians follow whichever modes still carry the heat, so more scattering can raise them.", "The carriers' speed along a direction is only its part that way, and the figures that name no direction are of the mean.", "Branches are counted from the lowest at each wavevector.", "The phonons' mesh has 150 wavevectors, and a listed mode's share of the heat is that of all its equivalent wavevectors together. The modes nearest Γ also stand for the longer waves that the mesh misses, so their shares, and those of the lowest frequencies, depend on the mesh. The four-phonon rates are sampled at random, so the lifetime and share of a mode that is scattered mostly that way can be far off.", "Tunnelling between branches is in the conductivity, and is left out of the shares of the heat and of the medians.", "An element's sites are numbered in the order in which the structure lists them.", "Wavevectors q are in the reciprocal axes of the conventional cell."], "caution": "The crystal's structure or ground state is in some doubt; see the notes after the results.", "structure": {"cell": {"a": 10.402, "b": 10.402, "c": 14.737, "beta": 100.17}, "sites": [["Ba", "8f", 0.0362, 0.1872, 0.3944], ["Ba", "8f", 0.2148, 0.4379, 0.1097], ["Si", "8f", 0.1029, 0.1887, 0.6666], ["Si", "8f", 0.1446, 0.4362, 0.8334], ["P", "4e", 0, 0.4313, 0.25], ["P", "4e", 0, 0.9436, 0.25], ["P", "8f", 0.0442, 0.3128, 0.9275], ["P", "8f", 0.2065, 0.0623, 0.5754], ["P", "8f", 0.2438, 0.1878, 0.2498]], "relaxed_in": "r²SCAN+rVV10", "starting_structure": "a calculated one from the Alexandria database"}, "values": {"conductivity_W_per_m_K": 1.1, "conductivity_by_axis_W_per_m_K": {"a": 1.3, "b": 1.3, "c": 0.69}, "principal_conductivities_W_per_m_K": [0.66, 1.3, 1.3], "isotopically_pure_conductivity_W_per_m_K": 1.1, "conductivity_in_100_nm_grains_W_per_m_K": 0.91, "conductivity_by_axis_within_one_100_nm_grain_W_per_m_K": {"a": 1.1, "b": 1.1, "c": 0.5}, "frequency_below_which_heat_is_carried_in_100_nm_grains_cm-1": {"50%": 71, "90%": 415}, "percent_of_heat_by_the_lowest_three_branches_in_100_nm_grains": 39, "lattice_thermal_diffusivity_mm2_per_s": 0.74, "isochoric_heat_capacity_MJ_per_m3_K": 1.47, "heat_carriers": {"median_free_path_nm": 8.0, "median_speed_km_per_s": 2.2, "median_lifetime_ps": 5.2, "percent_of_heat_capacity_that_carries_half_the_heat": 0.67}, "heat_carriers_along_the_best_direction": {"median_speed_km_per_s": 1.7, "median_lifetime_ps": 3.6, "percent_of_heat_capacity_that_carries_half_the_heat": 0.87}, "heat_carriers_along_the_worst_direction": {"median_speed_km_per_s": 1.9, "median_lifetime_ps": 17, "percent_of_heat_capacity_that_carries_half_the_heat": 0.1}, "frequency_below_which_heat_is_carried_cm-1": {"50%": 39, "90%": 348}, "percent_of_heat_by_frequency_cm-1": {"0 to 50": 53, "50 to 100": 14, "100 to 150": 5, "150 to 200": 7, "200 to 250": 7, "250 to 300": 3, "300 to 350": 1, "350 to 400": 1, "400 to 450": 2, "450 to 500": 6}, "percent_of_heat_by_branch": {"1": 25, "2": 22, "3": 4, "4": 0, "5": 0, "6": 0, "7 to 96": 48}, "modes_that_carry_the_most_heat": [{"branch": 1, "at": "q = (1/5, 0, 0)", "equivalent_wavevectors": 2, "frequency_cm-1": 19, "speed_km_per_s": 2.9, "lifetime_ps": 40, "percent_of_heat": 4.6}, {"branch": 2, "at": "q = (1/5, 1/5, 0)", "equivalent_wavevectors": 4, "frequency_cm-1": 27, "speed_km_per_s": 2.9, "lifetime_ps": 17, "percent_of_heat": 3.6}, {"branch": 1, "at": "q = (0, 1/5, 0)", "equivalent_wavevectors": 2, "frequency_cm-1": 18, "speed_km_per_s": 2.8, "lifetime_ps": 32, "percent_of_heat": 3.4}, {"branch": 1, "at": "q = (0, 1/5, 1/3)", "equivalent_wavevectors": 4, "frequency_cm-1": 27, "speed_km_per_s": 2.5, "lifetime_ps": 19, "percent_of_heat": 3.4}, {"branch": 2, "at": "q = (0, 1/5, 1/3)", "equivalent_wavevectors": 4, "frequency_cm-1": 30, "speed_km_per_s": 2.8, "lifetime_ps": 15, "percent_of_heat": 3.3}, {"branch": 2, "at": "q = (0, 0, 1/3)", "equivalent_wavevectors": 2, "frequency_cm-1": 22, "speed_km_per_s": 2.3, "lifetime_ps": 33, "percent_of_heat": 3.1}, {"branch": 1, "at": "q = (0, 0, 1/3)", "equivalent_wavevectors": 2, "frequency_cm-1": 21, "speed_km_per_s": 2.3, "lifetime_ps": 32, "percent_of_heat": 3.1}, {"branch": 2, "at": "q = (0, 1/5, 0)", "equivalent_wavevectors": 2, "frequency_cm-1": 22, "speed_km_per_s": 3.1, "lifetime_ps": 19, "percent_of_heat": 2.5}], "heat_capacity_weighted_anharmonic_linewidth_percent_of_frequency": 3.6, "cubic_forces_at_classical_thermal_displacements_percent_of_harmonic": 17, "four_phonon_percent_of_heat_carrying_phonons_scattering": 17, "tunnelling_percent_of_conductivity": 21}, "ground_state": {"method": "r²SCAN+rVV10", "program": "dft", "energy_above_hull_meV_per_atom": 0, "magnetic_order": "none"}, "notes_on_the_results": {"notes": ["The direction of the lowest principal value lies 1° from the normal to a and b.", "The conductivity would be 33% higher without four-phonon scattering, and unchanged in the relaxation-time approximation.", "Our own correction for the longest sound waves, which phono3py's mesh samples poorly, gives 14% of the conductivity.", "The grains' walls are taken to scatter every phonon. The conductivity in grains includes 0.23 W/(m K) of tunnelling, which was calculated again with the walls' scattering added to the modes' widths. The values by axis within one grain include tunnelling.", "Tunnelling isn't calculated again for the mean values without four-phonon scattering and with one isotope of each element, but is held at 0.23 W/(m K).", "By the fitted force constants, the lowest optical mode at Γ is 41 cm⁻¹, with 90% of its kinetic energy on Ba (63% on Ba2 and 27% on Ba1); and the lowest mode of the waves that double the cell, at q = (0, 0, 1/2), is 27 cm⁻¹, with 66% of its kinetic energy on Ba (38% on Ba2 and 28% on Ba1), 23% on P and 11% on Si. Under 40 cm⁻¹ the fit can be off by tens of cm⁻¹, and can hide a weak instability. A mode can be low because its atoms are heavy, so these shares needn't show which atom is held most loosely.", "A separate calculation of its harmonic spectrum, by frozen waves, found no imaginary mode at its own wavevectors.", "The remaining notes are on the crystal's structure and ground state.", "An estimate puts this formula's other structure higher. It rests on a stored DFT result in the DFT code's r²SCAN, shifted by a fit to the scale of the DFT code's r²SCAN+rVV10. Only the shift depends on a structure that a learned potential relaxed.", "At its size, the gap in r²SCAN+rVV10 is typically 20 to 40% too narrow, by our tests, and can be under half the real one."]}, "run_times": {"this_property": ["Drawing of randomly displaced supercells: 3 s on 4 vCPUs (Intel Xeon).", "r²SCAN+rVV10 single point, 27 runs: from 19 s (96 atoms, 4 k-points) to 1.8 min (160 atoms, 8 k-points) on 16 vCPUs, summing to 20 min.", "r²SCAN+rVV10 single point, 6 runs: from 3 s (160 atoms, 1 k-point) to 5 s (160 atoms, 6 k-points) on one H100 GPU, summing to 22 s.", "r²SCAN+rVV10 single point, 41 runs: from 22 s (96 atoms, 2 k-points) to 3.3 min (128 atoms, 4 k-points) on 4 vCPUs, summing to 48 min.", "r²SCAN DFPT permittivity and Born charges with their ground state (32 atoms, 30 k-points, further k-points of its own for the field's response): 1.8 min on 16 vCPUs (AMD EPYC).", "phono3py and FourPhonon, phonon Boltzmann transport with three-phonon scattering and randomly sampled four-phonon processes, after a fit of force constants to given forces (32 atoms, 150 three-phonon q-points): 9.8 min on 16 vCPUs (AMD EPYC).", "Together these used 12 vCPU-hours and 22 s of an H100."]}}